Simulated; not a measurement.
{"formula": "Ba2Mg12In5", "space_group": "R-3m", "property": "optical response and colour of a metal", "method": {"name": "r²SCAN", "program": "dft", "known_error": "In our tests on 21 metals, its reflectance near 633 nm missed the measured one by 4 percentage points in the median, but by 19 to 28 in copper, TiN and AuAl₂, and in an earlier test by 38 in VN."}, "notes": ["The spectrum is that of independent particles, without local fields or spin–orbit coupling. The free electrons' damping isn't calculated, but taken as 0.1 eV. The transitions between bands are smeared by 0.1 eV, and their lifetimes, which would smooth peaks and dips, are left out.", "A reflectance is a flat surface's at normal incidence, and the colour is that of its mirror reflection in daylight. They and ε are means over polarisations. The film is free-standing and has that mean ε, and the sunlight is AM1.5G. The sphere is far smaller than the wavelength, and a value for a range is a mean over photon energy.", "The lowest plasmon is taken as the first energy at which ε₁ rises through zero with an ε₂ under 2, or under 5 if that zero is sharp. The strongest peak of energy loss can lie far higher. Over 8 eV ε₁ often grazes zero, so the plasmon can be many eV wide, and another zero could have counted. Its energy hasn't been tested against measurement."], "structure": {"cell": {"a": 10.608, "c": 15.278}, "sites": [["Ba", "6c", 0, 0, 0.3293], ["Mg", "18f", 0.2969, 0, 0], ["Mg", "18h", 0.1656, 0.8344, 0.489], ["In", "6c", 0, 0, 0.0955], ["In", "9d", 0.5, 0, 0.5]], "relaxed_in": "r²SCAN", "starting_structure": "a calculated one from the Alexandria database"}, "values": {"unscreened_plasma_energy_of_free_electrons_eV": 3.43, "least_unscreened_plasma_energy_over_polarisations_eV": 3.1, "polarisation_of_plasmon_and_onset": "across c", "lowest_plasmon_eV": 10.42, "interband_onset_eV": null, "reflectance_percent": {"450 nm": 74, "550 nm": 74, "633 nm": 74, "650 nm": 74}, "permittivity_at_633_nm": {"ε1": -19, "ε2": 23}, "interband_ε2": {"0.5 eV": 136, "0.75 eV": 91, "1 eV": 65, "1.25 eV": 43, "1.5 eV": 34, "2 eV": 21, "3 eV": 7.8, "5 eV": 1.9}, "plasmonic_quality_−ε1/ε2_at_633_nm": 0.86, "colour_CIELAB": {"L*": 89, "a*": 0, "b*": 0, "C*": 0}, "sunlight_absorbed_by_an_opaque_piece_percent": 25, "daylight_through_a_10_nm_film_percent": 19, "width_of_hyperbolic_range_eV": 0.0, "absorption_of_a_small_sphere_in_water_um2_per_um3": {"400 to 700 nm": 12, "700 to 1350 nm": 2.9}, "mean_interband_ε2_from_800_to_2500_nm": 69}, "ground_state": {"method": "r²SCAN", "program": "dft", "energy_above_hull_meV_per_atom": 56, "magnetic_order": "none"}, "notes_on_the_results": {"notes": ["The free electrons' plasma energy is 3.43 eV (3.6 across c and 3.1 along c). The plasmon is given for light polarised across c, where the crystal conducts best. With the transitions between bands, the lowest plasmon lies at 10.42 eV, where that polarisation's ε₁ rises through zero and ε₂, with the free electrons' part, is 0.13.", "For light polarised across c, the ε₂ of the transitions between bands is already over 1 at 0.3 eV, the lowest energy that is looked at, so no onset is given. A clear window, in which it stays under 1 just above the plasmon, is looked for only where the plasmon lies under 5 eV.", "The absorption of a small sphere of it in water has no strong, clear peak between 0.5 and 5 eV, but rises to 234 μm² per μm³ by 5 eV. The sphere's plasmon needs ε₁ near −3.5 and a small ε₂.", "From 0.3 eV, the lowest energy that is looked at, to 0.48 eV, ε₁ is negative for one polarisation and positive for another. But to count as hyperbolic it has to be larger in size than ε₂ in both, and no such range is 0.05 eV wide. Within that stretch it comes nearest at 0.38 eV, where ε is −21 + 194i across c and 5.5 + 147i along c."]}, "run_times": {"this_property": ["r²SCAN single point with independent-particle optics (19 atoms, 112 k-points, 250 bands, k·p interpolation between the k-points): 4.7 min on 4 vCPUs (Intel Xeon)."]}}